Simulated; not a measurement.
{"formula": "ZrTi3Zn", "space_group": "P-1", "property": "altermagnetism and spin splitting", "method": {"name": "r²SCAN", "program": "dft", "known_error": "Its classing of a given order agreed with a second analysis for all 137 antiferromagnets in our tests, so it is as sure as the calculated order and structure."}, "caution": "The crystal's structure or ground state is in some doubt; see the notes after the results.", "values": {"is_altermagnet": false, "largest_spin_moment_within_a_sphere_μB": 0.21}, "structure": {"cell": {"a": 5.265, "b": 5.298, "c": 6.926, "alpha": 74.07, "beta": 73.59, "gamma": 86.78}, "sites": [["Zr", "2i", 0.4325, 0.1779, 0.1478], ["Ti", "2i", 0.1846, 0.8454, 0.596], ["Ti", "2i", 0.1855, 0.6107, 0.3007], ["Ti", "2i", 0.3376, 0.309, 0.6547], ["Zn", "1a", 0, 0, 0], ["Zn", "1c", 0, 0.5, 0]], "relaxed_in": "r²SCAN", "starting_structure": "a calculated one from the Alexandria database"}, "ground_state": {"method": "r²SCAN", "program": "dft", "energy_above_hull_meV_per_atom": 74, "magnetic_order": "antiferromagnetic", "kind_of_order_is_decided_in_this_method": false}, "notes_on_the_results": {"notes": ["In the calculated order, spins are opposed in all of the Ti1–Ti1 pairs at 2.85 Å and in all at 3.52 Å. An element's sites are numbered as they come in the structure. The real crystal's pattern can be another.", "It isn't an altermagnet, since an inversion takes one spin's atoms to the other's, which makes the two spins' bands the same at every k-point. None of the orders that were searched is one.", "The remaining notes are on the crystal's structure and ground state.", "The magnetic order is undecided, since the lowest states are too close to rank with confidence. DFT often gives a metal weak moments that the real one lacks, so this one's may not be real."]}}